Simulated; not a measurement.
{"formula": "Sr3Ce2HfAs6", "space_group": "C2/m", "property": "Bader charges", "method": {"name": "r²SCAN+rVV10, with Bader's analysis of the density", "program": "our DFT code", "known_error": "In our tests on over 100 crystals, our DFT code's and VASP's mean charges of an element differed by 0.01 e in the median, and by about 0.3 e at most, in perchlorates, where our DFT code's match a calculation with all the electrons."}, "notes": ["A Bader charge is not an oxidation state: in a salt it's usually smaller, and in an alloy it also counts how the atoms share the space.", "Our own script averages the atoms' charges, and gives any maximum of the density on a bond between two like atoms of a non-metal or metalloid to those atoms.", "The values leave out spin–orbit coupling.", "The remaining notes are on the crystal's structure and ground state.", "r²SCAN leaves the 4f electron of trivalent Ce at the Fermi level, which can make an insulator a metal. A partly filled 4f shell has several states in r²SCAN, and a calculation can end in one that is up to 0.1 eV per atom above the lowest."], "caution": "The crystal's structure or ground state is in some doubt; see the notes after the results.", "values": {"mean_charges_e": {"Sr": 1.41, "Ce": 1.66, "Hf": 1.89, "As": -1.57}, "mean_basin_volumes_Å3": {"Sr": 19.6, "Ce": 20.4, "Hf": 15.1, "As": 34.8}}, "structure": {"cell": {"a": 7.278, "b": 12.61, "c": 7.464, "beta": 109.02}, "sites": [["Sr", "2a", 0, 0, 0], ["Sr", "4g", 0, 0.331, 0], ["Ce", "4h", 0, 0.1663, 0.5], ["Hf", "2d", 0, 0.5, 0.5], ["As", "4i", 0.2535, 0, 0.7174], ["As", "8j", 0.2319, 0.3402, 0.7166]], "relaxed_in": "r²SCAN+rVV10", "starting_structure": "a calculated one from the Alexandria database"}, "ground_state": {"method": "r²SCAN+rVV10", "program": "our DFT code", "energy_above_hull_meV_per_atom": 9, "magnetic_order": "none"}, "notes_on_the_results": {"notes": ["The remaining notes are on the crystal's structure and ground state.", "At its size, the gap in r²SCAN+rVV10 is typically 20 to 40% too narrow, by our tests, and can be under half the real one.", "Its Ce comes out tetravalent, with no moment, which is doubtful in a compound without N, O, F or Cl: in our tests Ce was trivalent in all 30 such compounds that had a gap and a measured structure, though most of their formulas ask for that. So the real crystal, if it exists, may have moments on Ce, and then a narrower gap or none, whatever the method's usual error."]}, "run_times": {"this_property": ["Our DFT code, r²SCAN+rVV10 single point with Bader charges (12 atoms, 5×5×5 k-mesh): 46 s on 16 vCPUs (Intel Xeon)."]}}